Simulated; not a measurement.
{"formula": "CaMgSi2O6", "space_group": "C2/c", "property": "point defect", "of": {"defect": "Si on Mg's site"}, "method": {"name": "HSE06 supercell at one k-point, with the atoms held where r²SCAN left them after a search in PBEsol, and corrected for its size", "program": "VASP 6.6.1, with our DFT code for the band gap and the permittivities, and pydefect 0.10.1 for the correction", "known_error": "This sort of defect wasn't checked systematically, but donors' levels deeper than 0.1 eV were 0.3 eV from measured ones on average, and anion vacancies' 0.5 eV."}, "notes": ["Charges from +2 to 0 were calculated, in a supercell of 80 atoms whose images lie 9.8 Å apart. There, at one mean-value k-point, away from Γ, VASP relaxed eleven defect structures with PBEsol, and then, with r²SCAN, the best at each charge that the defect held. A relaxation stops, often at its first step in the second functional, once it is predicted to gain under 4 meV more in the first or 8 meV in the second, and that gain is counted. One that runs out of steps may have up to 50 meV left. The size correction (after Kumagai and Oba) uses a static permittivity of 7.3 to 9.5 by axis.", "Only the nearest neighbours are listed, so longer bonds may be left out.", "The remaining notes are on the crystal's structure and ground state.", "The gap in r²SCAN is typically 20 to 30% too narrow, by our tests."], "caution": "Some of these results are doubtful; see the notes after them.", "structure": {"cell": {"a": 9.759, "b": 8.907, "c": 5.26, "beta": 105.98}, "sites": [["Ca", "4e", 0, 0.1993, 0.25], ["Mg", "4e", 0, 0.5913, 0.25], ["Si", "8f", 0.2136, 0.0935, 0.7691], ["O", "8f", 0.1157, 0.4123, 0.1425], ["O", "8f", 0.1382, 0.2505, 0.6798], ["O", "8f", 0.1494, 0.0174, 0.0028]], "relaxed_in": "r²SCAN", "starting_structure": "a measured one from the Crystallography Open Database"}, "values": {"host_band_gap_eV": 7.01, "stable_charges": [2, 0], "further_charges_may_be_stable": true, "transition_levels": [{"charges": "+2/0", "above_valence_band_eV": 5.2, "below_conduction_band_eV": 1.81}]}, "ground_state": {"method": "r²SCAN", "program": "our DFT code", "energy_above_hull_meV_per_atom": 0, "magnetic_order": "none"}, "notes_on_the_results": {"notes": ["VASP then ran HSE06 on three of the defect's structures and on the perfect cell, with the atoms held. Those are the states that were stable in r²SCAN or might become so, and the hybrid hasn't tested any other charge. The valence-band top is the perfect cell's highest level, moved by r²SCAN's step from its k-point to the true top, and the gap of 7.0 eV is HSE06's by our DFT code.", "As the Fermi level rises through the gap, the defect's charge goes from +2 to 0. (+2/0) lies 5.20 eV above the valence-band top and 1.81 eV below the conduction-band bottom. It takes more than one electron at once (negative U), and there the charge +1 lies 0.30 eV higher. No negative state was found to be stable in the gap.", "Counting from the valence-band top, the study from r²SCAN's energies, in the same gap, has (+2/0) at 5.27 eV.", "At a charge of +2, it has 6 O at 1.81 to 1.88 Å, where Mg had 6 O at 2.05 to 2.12 Å. At a charge of 0, it has 3 O at 1.83 to 1.96 Å, where Mg had 6 O at 2.05 to 2.12 Å (of which 3 O are now 2.48 to 2.68 Å away), and lies 0.3 Å off the site.", "No run was made at a negative charge, since the search stops where PBEsol shows no level of the defect's own for more electrons, so such a state isn't ruled out.", "HSE06 often makes so wide a gap too narrow, by a few tenths of an eV or, in the widest, by over 2 eV, so levels may lie further from one edge or both than is given, and one just inside the true gap may be missed.", "The remaining notes are on the crystal's structure and ground state.", "Learned potentials relaxed some other structures of this formula and put them higher, and DFT didn't calculate them, so one may still be lower."]}, "run_times": {"this_property": ["Our DFT code, r²SCAN single point (20 atoms, 45 k-points): 6 s on 4 vCPUs (AMD EPYC).", "Our DFT code, HSE06 single point (20 atoms, 30 k-points): 35 s on 16 vCPUs (AMD EPYC).", "Our DFT code, r²SCAN single point with band energies (20 atoms, 90 k-points, bands at 4 k-points): 21 s on 4 vCPUs (AMD EPYC).", "Our DFT code, r²SCAN DFPT Γ-point phonons, permittivity and Born charges with their ground state (20 atoms, 45 k-points, further k-points of its own for the field's response): 82 s on 16 vCPUs (Intel Xeon).", "pydefect, finite-size charge corrections, 10 runs: 2 to 3 s each on 4 vCPUs (AMD EPYC), summing to 25 s.", "Its runs, timed or not, include those on the perfect crystal, and the semilocal search for the defect's structures."]}}